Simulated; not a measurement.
{"formula": "Ba2Pd6AlGe", "space_group": "C2/m", "property": "electric field gradients and quadrupole couplings", "method": {"name": "r²SCAN", "program": "our DFT code", "known_error": "In our tests on 74 crystals, 83 quadrupole couplings of various elements lay typically 10% from the measured ones, and within 25% four times in five, though small ones can be far off."}, "notes": ["The gradients are for atoms at rest. Vzz is the tensor's principal value of largest size. A coupling is the size of eQVzz/h, for the isotope's tabulated quadrupole moment Q (Stone, IAEA, INDC(NDS)-0833, 2021). A site's number counts its element's sites in the structure's order."], "caution": "Some of these results are doubtful; see the notes after them.", "structure": {"cell": {"a": 12.306, "b": 5.777, "c": 8.098, "beta": 130.49}, "sites": [["Ba", "4i", 0.2527, 0, 0.806], ["Pd", "4i", 0.2485, 0, 0.3664], ["Pd", "8j", 0.0317, 0.2441, 0.287], ["Al", "2a", 0, 0, 0], ["Ge", "2d", 0, 0.5, 0.5]], "relaxed_in": "r²SCAN", "starting_structure": "a calculated one from the Alexandria database"}, "values": {"sites": {"Ba": {"Vzz_1e21_V_per_m2": 3.2, "asymmetry": 0.76, "isotope": "137Ba", "quadrupole_coupling_size_MHz": 18.3, "highest_NQR_line_MHz": 9.97}, "Pd1": {"Vzz_1e21_V_per_m2": -9.63, "asymmetry": 0.07, "isotope": "105Pd", "quadrupole_coupling_size_MHz": 154, "highest_NQR_line_MHz": 46.1}, "Pd2": {"Vzz_1e21_V_per_m2": -11.1, "asymmetry": 0.37, "isotope": "105Pd", "quadrupole_coupling_size_MHz": 177, "highest_NQR_line_MHz": 51.6}, "Al": {"Vzz_1e21_V_per_m2": -4.77, "asymmetry": 0.12, "Vzz_axis": "at 38° to its shortest bond (to Pd)", "isotope": "27Al", "quadrupole_coupling_size_MHz": 16.9, "highest_NQR_line_MHz": 5.06}, "Ge": {"Vzz_1e21_V_per_m2": -11.2, "asymmetry": 0.18, "isotope": "73Ge", "quadrupole_coupling_size_MHz": 53.3, "highest_NQR_line_MHz": 8.86}}}, "ground_state": {"method": "r²SCAN", "program": "our DFT code", "energy_above_hull_meV_per_atom": 73, "magnetic_order": "none"}, "notes_on_the_results": {"notes": ["By Löwdin's projections, Al's p orbital along the axis of Vzz holds 0.94 electrons, and the two across it 0.62 each on average. These counts move charge from anions to cations, so they compare only between sites with like neighbours, and to about 0.03 electron. In our tests such counts followed large changes of a gradient, but not always those of about 10%.", "The gradient at Pd1 and Pd2 is what is left of large parts that cancel. In our repeats of gradients over 0.3 × 10²¹ V/m² that passed our other checks, our DFT code's and VASP's sizes differed by over a quarter at 3 of 36 sites of Pd and 12 of 55 of Pt.", "At Ba, Pd1, Pd2 and Ge, a coarser mesh of k-points may change the gradient by up to a quarter, or by 0.04 × 10²¹ V/m² where it is small."]}, "run_times": {"this_property": ["Our DFT code, r²SCAN single point with electric field gradients, 2 runs (10 atoms): 22 s (900 k-points) and 35 s (1,792 k-points) on 16 vCPUs (AMD EPYC).", "Our DFT code, r²SCAN single point (10 atoms, 400 k-points): 18 s on 16 vCPUs (AMD EPYC).", "Together these used 20 vCPU-minutes."]}}